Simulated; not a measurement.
{"formula": "YAuGe", "space_group": "P6_3mc", "property": "Seebeck coefficient against doping and temperature", "of": {"carriers": "electrons"}, "method": {"name": "Boltzmann equation at a constant relaxation time, on r²SCAN's bands with spin–orbit coupling", "program": "The DFT code and BoltzTraP2 26.3.1", "known_error": "In our tests on six undoped semimetals at 300 K, it had the wrong sign in four, and missed the measured coefficients by 9 to 177 μV/K. In later tests with the DFT code on ScAs and WSi₂, whose bands overlap by over 1 eV, it had the right signs, and missed their small coefficients by up to 7 μV/K. Our only test on a doped crystal whose bands overlap by over 0.1 eV in r²SCAN was Cu₃SbSe₄, which is really a semiconductor, and there it missed measured coefficients by up to 340 μV/K."}, "notes": ["BoltzTraP2 interpolated the bands from 712 k-points that symmetry leaves distinct, and misses further points near the edges by about 2 meV.", "Each mass is that of one parabolic band with as many electrons and the same conductivity or Seebeck coefficient. Those are of the electrons alone, and count the undoped crystal's own among them.", "The values without an axis are for grains of all orientations side by side.", "While one sign of carrier conducts, the coefficient depends on how the relaxation time changes with energy, and not on its length. The second set of values has scattering in proportion to the density of states, which in doped crystals missed measurements by more, nearly always falling short, and sometimes had the wrong sign. Among undoped semimetals it had the measured sign in CoSi, NbP, NbAs, TaAs and ScAs, but on r²SCAN's bands not in Fe₂VAl.", "Doping only moves the Fermi level in the static crystal's bands, which is crude at 10²¹ per cm³. Phonon drag and polarons are left out, and whether the crystal can be so doped or so heated isn't calculated."], "caution": "Some of these results are doubtful; see the notes after them.", "values": {"net_doping_per_cm3": [1e+18, 1e+19, 1e+20, 1e+21], "seebeck_coefficient_microvolt_per_K": {"300 K": [-29, -30, -41, -65], "600 K": [-17, -19, -30, -82], "900 K": [-5, -6, -15, -74]}, "seebeck_coefficient_with_scattering_by_density_of_states_microvolt_per_K": {"300 K": [99, 101, 118, 116], "600 K": [62, 63, 73, 130], "900 K": [48, 49, 55, 99]}, "seebeck_coefficient_by_axis_microvolt_per_K": {"a": {"300 K": [-25, -27, -37, -56], "600 K": [-10, -11, -21, -65], "900 K": [3, 3, -5, -54]}, "c": {"300 K": [-44, -46, -62, -98], "600 K": [-48, -50, -69, -138], "900 K": [-38, -40, -55, -135]}}, "conductivity_over_relaxation_time_1e18_per_ohm_m_s": {"300 K": [26, 26, 27, 44], "600 K": [31, 31, 32, 43], "900 K": [38, 38, 38, 45]}, "conductivity_over_relaxation_time_by_axis_1e18_per_ohm_m_s": {"a": {"300 K": [32, 32, 34, 53], "600 K": [38, 38, 38, 50], "900 K": [45, 45, 45, 50]}, "c": {"300 K": [13, 13, 14, 27], "600 K": [17, 17, 18, 30], "900 K": [23, 23, 23, 33]}}, "undoped_seebeck_coefficient_microvolt_per_K": {"300 K": -28, "600 K": -17, "900 K": -5}, "undoped_seebeck_coefficient_with_scattering_by_density_of_states_microvolt_per_K": {"300 K": 99, "600 K": 62, "900 K": 48}, "undoped_seebeck_coefficient_by_axis_microvolt_per_K": {"a": {"300 K": -25, "600 K": -10, "900 K": 3}, "c": {"300 K": -44, "600 K": -48, "900 K": -38}}, "undoped_conductivity_over_relaxation_time_1e18_per_ohm_m_s": {"300 K": 25, "600 K": 31, "900 K": 38}, "undoped_conductivity_over_relaxation_time_by_axis_1e18_per_ohm_m_s": {"a": {"300 K": 32, "600 K": 38, "900 K": 45}, "c": {"300 K": 13, "600 K": 17, "900 K": 23}}, "undoped_carriers_of_each_sign_per_cm3": {"300 K": 1.8e+20, "600 K": 2.5e+20, "900 K": 3.4e+20}, "fermi_level_above_the_conduction_band_bottom_eV": {"300 K": [0.0, 0.0, 0.01, 0.08], "600 K": [-0.05, -0.05, -0.04, 0.04], "900 K": [-0.11, -0.11, -0.09, 0.0]}, "conductivity_mass_in_electron_masses": {"300 K": [0.9, 0.9, 0.91, 1.0], "600 K": [1.1, 1.1, 1.1, 1.2], "900 K": [1.4, 1.4, 1.4, 1.4]}, "seebeck_mass_in_electron_masses": {"300 K": [4.3, 4.3, 4.3, 4.5], "600 K": [4.4, 4.4, 4.4, 4.4], "900 K": [4.2, 4.2, 4.2, 4.2]}, "highest_power_factor_over_relaxation_time_1e10_W_per_m_K2_s": {"300 K": 19, "600 K": 29, "900 K": 25}, "doping_at_that_power_factor_per_cm3": {"300 K": 1e+21, "600 K": 1e+21, "900 K": 1e+21}, "seebeck_coefficient_at_that_power_factor_microvolt_per_K": {"300 K": -65, "600 K": -82, "900 K": -74}, "overlap_of_these_bands_eV": 0.35}, "structure": {"cell": {"a": 4.422, "c": 7.414}, "sites": [["Y", "2a", 0, 0, 0], ["Au", "2b", "1/3", "2/3", 0.2163], ["Ge", "2b", "1/3", "2/3", 0.7914]], "relaxed_in": "r²SCAN", "starting_structure": "a measured one from the Crystallography Open Database"}, "ground_state": {"method": "r²SCAN", "program": "dft", "energy_above_hull_meV_per_atom": 0, "magnetic_order": "none"}, "notes_on_the_results": {"notes": ["The undoped crystal's own electrons and holes change the coefficient by 10 μV/K or more up to 10²¹ per cm³ at 300 K, up to 10²¹ at 600 K and up to 10²¹ at 900 K, and the second set's often at heavier doping and lower temperature too. Those values hang on the overlap, and on giving electrons and holes the same relaxation time. r²SCAN can close a real gap. HSE06 gives these bands no gap.", "The bands have an overlap of 0.35 eV, against an overlap of 0.36 eV without spin–orbit coupling. A narrow gap or an overlap can change much with the method, and these results with it.", "Within 0.3 eV of their bottom, the conduction bands have minima at a point near k = (0.35, 0, 0.25) (6 valleys, with one spin), at a point near k = (0.41, 0, 0) (6 valleys, with one spin, 0.04 eV higher), at a point near k = (0.34, 0, 0.27) (12 valleys, with one spin, 0.05 eV higher) and at a point near k = (0, 0, 0.27) (2 valleys, 0.09 eV higher). Here k is in the reciprocal axes of the conventional cell. Valleys with a barrier of under 15 meV between them count as one. Where the coupling parts the spins, a valley that is named for a point may lie beside it.", "If the real crystal has a gap, even HSE06 may leave it too narrow or closed, since the structure was relaxed without one, which can move the bonds that set it.", "The undoped values hang on the overlap, and the coefficient above all on the assumption that electrons and holes have the same relaxation time. At 300, 600 and 900 K the two sets disagree even in its sign, so the bands alone don't settle it.", "The highest power factor is sought among the dopings of 10¹⁷ to 10²¹ per cm³ that give the coefficient the carriers' own sign, and leave the Fermi level within 0.5 eV of the overlap. At 300, 600 and 900 K it is still rising at one of those limits. At 300, 600 and 900 K its coefficient is under 100 μV/K in size, so the carriers' own conduction of heat would leave a poor thermoelectric.", "The remaining notes are on the crystal's structure and ground state.", "Learned potentials relaxed some other structures of this formula and put them higher, and DFT didn't calculate them, so one may still be lower.", "Spin–orbit coupling takes the ground state's density of states at the Fermi level from 0.13 to 0.10 per eV per atom."]}, "run_times": {"this_property": ["r²SCAN+SOC single point with band energies, 4 runs (6 atoms, 600 k-points): from 25 s (bands at 36 k-points) to 49 s (bands at 210 k-points) on 16 vCPUs (AMD EPYC), summing to 2.6 min.", "BoltzTraP2, band interpolation and Boltzmann transport (6 atoms, 20 bands, 712 irreducible k-points): 44 s on 4 vCPUs (Intel Xeon).", "BoltzTraP2, band interpolation and search for valleys (6 atoms, 20 bands, 712 irreducible k-points): 36 s on 4 vCPUs (Intel Xeon).", "Together these used 47 vCPU-minutes."]}}